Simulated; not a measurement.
{"step": "a step that breaks Ge93–Ge94 and O189–H244 and forms Ge93–H244 and Ge94–O131, which the search gave in place of Ge• + HF → Ge–F + H", "site": "a dangling bond on Ge, backed by three Ge", "place": "0.7 Å into the Ge from interface 1, the upper (001) face of Ge under Al₂O₃", "stack": "Al₂O₃ on Ge(001)", "model": "The clean cell has 242 atoms and is 11.4 × 11.4 Å in the plane. It repeats 17 Å of Ge and 13 Å of amorphous Al₂O₃, with no vacuum. The cell is a periodic stack of 17 Å of Ge(001), at its own r²SCAN lattice in the plane, and 13 Å of amorphous Al₂O₃, of about 3.1 g/cm³. The channel's two faces have 25 Ge–O and 4 Ge–H bonds, and 2 Ge–Ge between their own atoms. The film has just enough oxygen to close every shell. The learned potentials NEP89 and PET-MAD melted the film and cooled it over about 140 ps, with restraints that kept the faces' chosen bonds, the layers and a small dipole, and kept it from crystallising. It was chosen from several such quenches for a clean gap and a weak field in the channel, in r²SCAN. r²SCAN made and undid 12 defects in it, to let it settle, and relaxed its atoms and its period. A real interface has many local structures, and this is only one model. ", "method": "Plane-wave PAW DFT in our DFT code, with waves that fade out about a cutoff of 510 eV and end at 561, the one k-point (¼, ¼, ¼) and 0.01 eV of Gaussian smearing. A model of springs sketched routes for this step, with its possible partners and the sides from which they meet. PET-MAD and another learned potential followed those, and proposed 5 routes. The meta-GGA r²SCAN took a single point at each one's top, and relaxed the ends of each, with all atoms free in a fixed lattice. It ran a climbing-image nudged elastic band of five inner images on 1 of them. That path dipped under an end, so it was run again from the dip. The screened hybrid HSE06 then relaxed that route's ends and band again. The values in the double range-separated hybrid HISS and the long-range corrected hybrid LC-ωPBE are single points on HSE06's structures. The values in r²SCAN+rVV10 and the GGA RPBE are single points on r²SCAN's structures. The periodic images of each stage's fitted dipole are removed by this study's own model of layered dielectrics. Every functional's start, top and end were solved with a search for lower electronic states. This is one step at one site of one model, and another mechanism can be lower. The energies have no vibrations, tunnelling or temperature.", "known_errors": "Against 10 measured activation energies of H₂'s reaction with dangling bonds and of the H's loss, with zero-point terms, HSE06 was 0.35 eV off on average (16% of their size). That missed our marks, but beat predicting no change between like cases. The others' mean misses were: HISS 0.36 eV (17%), r²SCAN 0.39 eV (18%). At the Si and Ge of a channel, its barriers counted from H₂ in the gas were on average 0.33 eV too low (21%), and its energies to free an H atom 0.48 eV too high (18%). Some of the measured barriers count from H₂ dissolved in the oxide, which could move that first error by 0.1 eV (6%) either way. Those are all in Si, SiGe, SiC or SiO₂, and no other material's, passivant's or step's energy was checked. In 162 cases drawn at random, a wider search from another seed found a top over 0.1 eV lower in r²SCAN for 11, by up to 1.05 eV (65% of its barrier). In 124 cases, VASP's r²SCAN barrier on the same structures differed by 0.01 eV on average (0.9%). A site alone was relaxed once from the clean stack's structure, with no search for lower forms. ", "notes": ["The path was begun for the named step, so a more direct one between these ends can be much lower.", "In HSE06 and r²SCAN the step between the relaxed ends differs from its name, as Ge93–Ge94 also breaks, F243–H244 is parted at both ends, Ge94–O131 also forms and Ge93–F243 is bonded at both ends.", "In HSE06 and r²SCAN the H that is given off ends bonded to Ge93, and not as a free atom.", "In r²SCAN the end lies under 0.03 eV below the top, and so is hardly a minimum.", "In RPBE the top has a hole in the stack's own bands, or on atoms further from the site. Its energy then may depend on this thin cell, so no barrier or reaction energy uses it.", "In RPBE the end has a hole in the stack's own bands, or on atoms further from the site. Its energy then may depend on this thin cell, so no barrier or reaction energy uses it."], "conventions": "The reaction energy is the end's less the start's. Each is this route's own local minimum, with the reactants or the products side by side, and their lowest form can lie well under it. Atoms keep their numbers in the clean stack, but for added ones and the site's own H, which follow those, and z runs across the layers. Each near atom is given in one periodic image, so a bond may cross the cell's edge. An IAO charge is an atom's charge in our DFT code's intrinsic atomic orbitals.", "bonds_in_HSE06": {"broken": ["Ge93–Ge94", "O189–H244"], "formed": ["Ge93–H244", "Ge94–O131"]}, "barrier_eV": {"HSE06": 1.84, "HISS": 1.91, "r²SCAN": 1.71, "r²SCAN+rVV10": 1.7}, "reverse_barrier_eV": {"HSE06": 0.04, "HISS": 0.08, "r²SCAN": 0.03, "r²SCAN+rVV10": 0.03}, "reaction_energy_eV": {"HSE06": 1.8, "HISS": 1.83, "r²SCAN": 1.68, "r²SCAN+rVV10": 1.67}, "paths": {"HSE06": {"distance_along_it_angstrom": [0.0, 0.49, 1.15, 1.66, 2.22, 2.79, 3.4], "uncorrected_energy_eV": [0.0, 0.03, 0.29, 0.67, 1.17, 1.86, 1.82], "lengths_angstrom": {"Ge93–Ge94": [2.68, 2.86, 3.18, 3.32, 3.38], "Ge93–F243": [2.1, 2.28, 2.23, 2.1, 1.96, 1.86, 1.82], "Ge93–H244": [2.9, 2.74, 2.38, 2.12, 1.89, 1.55, 1.52], "Ge94–O131": [2.76, 2.72, 2.53, 2.36, 2.16, 2.07, 2.03], "O189–H244": [0.97, 1.04, 1.73, 2.26], "F243–H244": [2.16, 2.05, 2.09, 2.3, 2.51, 2.47, 2.6]}}, "r²SCAN": {"distance_along_it_angstrom": [0.0, 0.58, 1.13, 1.77, 2.3, 2.88, 3.43], "uncorrected_energy_eV": [0.0, 0.04, 0.24, 0.69, 1.14, 1.72, 1.7], "lengths_angstrom": {"Ge93–Ge94": [2.7, 2.9, 3.19, 3.33, 3.4], "Ge93–F243": [2.08, 2.32, 2.24, 2.09, 1.96, 1.87, 1.84], "Ge93–H244": [2.93, 2.72, 2.42, 2.09, 1.87, 1.54, 1.51], "Ge94–O131": [2.76, 2.74, 2.55, 2.35, 2.15, 2.06, 2.03], "O189–H244": [0.98, 1.07, 1.78, 2.26], "F243–H244": [2.21, 2.04, 2.07, 2.33, 2.51, 2.47, 2.6]}}}, "hydrogen's_vibrations_in_r²SCAN": {"moving_atoms_with_all_others_held": ["H244"], "harmonic_modes_per_cm": {"start": [501, 939, 3708], "top": [328, 775, 1890], "end": [485, 587, 2141]}, "note": "The top's unstable mode needs atoms that are held here, so it isn't among these, and the top's zero-point term keeps a mode too many.", "zero_point_energy_to_add_eV": {"barrier": {"H": -0.134, "D": -0.095}, "reverse_barrier": {"H": -0.014, "D": -0.01}, "reaction_energy": {"H": -0.12, "D": -0.085}}}, "electrons_in_HSE06": {"gap of Ge, eV": 0.67, "start": {"iao_charges": {"F243": -0.54, "H244": 0.41, "Ge93": 0.33}, "hirshfeld_spins": {"Ge93": 0.27, "Ge94": 0.13, "F243": 0.06, "Ge85": 0.05}, "localised orbitals over the valence edge of Ge": [{"eV": -0.13, "spin": "up", "filling": 1.0, "largest_shares": {"Ge93": 0.22, "Ge94": 0.13, "F243": 0.05, "Ge85": 0.05}}, {"eV": 0.58, "spin": "down", "filling": 0.0, "largest_shares": {"Ge93": 0.14, "Ge94": 0.09, "Ge85": 0.05, "Ge86": 0.04}}]}, "top": {"iao_charges": {"F243": -0.49, "H244": 0.06, "Ge93": 0.53}, "hirshfeld_spins": {"Ge94": 0.29, "Ge86": 0.12, "Ge93": 0.06, "Ge85": 0.05}}, "end": {"iao_charges": {"F243": -0.48, "H244": -0.02, "Ge93": 0.63}, "hirshfeld_spins": {"Ge94": 0.28, "Ge86": 0.11, "Ge85": 0.06, "Ge73": 0.05}}}, "ends_in_HSE06": {"start": [{"atom": "F243", "bonds_angstrom": {"Al169": 1.911, "Ge93": 2.103}, "bond_angles_degrees": [129.4]}, {"atom": "H244", "bonds_angstrom": {"O189": 0.958}}, {"atom": "Ge93", "bonds_angstrom": {"F243": 2.103, "Ge82": 2.455, "Ge87": 2.465, "Ge94": 2.682}, "bond_angles_degrees": [87.7, 100.4, 101.7, 103.5, 108.0, 144.8]}], "end": [{"atom": "F243", "bonds_angstrom": {"Ge93": 1.824, "Al169": 2.088}, "bond_angles_degrees": [126.1]}, {"atom": "H244", "bonds_angstrom": {"Ge93": 1.515}}, {"atom": "Ge93", "bonds_angstrom": {"H244": 1.515, "F243": 1.824, "Ge87": 2.421, "Ge82": 2.428}, "bond_angles_degrees": [95.9, 102.0, 106.5, 112.4, 116.6, 122.8]}]}, "near_atoms_in_HSE06_angstrom": {"start": {"H244": [-1.32, 0.53, 1.14], "Ge93": [-0.04, -0.26, -1.33], "O189": [-0.54, 0.56, 1.7], "Al153": [0.68, 1.9, 1.34], "F243": [-1.61, -1.11, -0.22], "O131": [-0.32, 2.55, 0.04], "Al147": [-0.34, -0.87, 2.73], "Ge94": [1.88, 1.61, -1.33], "O234": [0.16, -2.82, 0.59], "O105": [2.32, 1.85, 0.41], "O194": [1.32, -1.42, 2.52], "O126": [1.75, 1.1, 2.59], "Al169": [-1.6, -2.65, 0.92], "O208": [-1.95, -1.57, 2.34], "Ge82": [-1.75, 0.78, -2.76], "Ge87": [0.83, -1.98, -2.87], "Al160": [1.96, -2.68, 1.42], "O107": [2.75, -2.59, -0.18], "Al209": [-1.47, 3.67, 0.65], "O207": [0.49, 3.17, 2.57], "O101": [-3.03, 2.95, -0.01], "O103": [-2.87, -3.37, 0.01], "O146": [-3.89, 2.33, 2.63], "Ge92": [-3.66, -3.82, -1.42], "Ge83": [-4.72, -1.95, -2.62]}, "top, those over 0.1 Å from the start": {"H244": [0.0, 0.0, 0.0], "Ge93": [-0.44, -0.57, -1.37], "O189": [-0.51, 0.54, 1.56], "Al153": [0.69, 1.78, 1.44], "F243": [-1.87, -1.5, -0.61], "O131": [-0.03, 2.59, -0.05], "Al147": [-0.36, -0.79, 2.61], "Ge94": [1.63, 2.02, -1.15], "O105": [2.37, 1.9, 0.49], "Al169": [-1.65, -2.82, 0.98], "Al209": [-1.34, 3.6, 0.63], "O101": [-2.9, 2.9, -0.02], "O103": [-2.9, -3.66, 0.13], "Ge92": [-3.73, -3.78, -1.35], "Ge83": [-4.77, -1.87, -2.56]}, "end, those over 0.1 Å from the start": {"H244": [0.44, -0.09, -0.28], "Ge93": [-0.42, -0.61, -1.41], "Al153": [0.66, 1.76, 1.44], "F243": [-1.81, -1.38, -0.5], "O131": [-0.03, 2.58, -0.07], "Al147": [-0.39, -0.75, 2.62], "Ge94": [1.62, 2.07, -1.13], "O105": [2.36, 1.91, 0.5], "Al169": [-1.64, -2.81, 1.01], "Al209": [-1.34, 3.59, 0.64], "O101": [-2.9, 2.91, -0.02], "O103": [-2.89, -3.59, 0.1], "Ge92": [-3.74, -3.77, -1.36], "Ge83": [-4.78, -1.86, -2.57]}}, "run_times": ["r²SCAN relaxation in our DFT code (242 atoms): 102 s on 16 vCPUs (AMD EPYC).", "r²SCAN single point with a search for lower states in our DFT code, 2 runs (241 to 242 atoms): 150 to 278 s each on 16 vCPUs (AMD EPYC).", "sketches of the reaction's routes from a model of springs: 4 s on 2 vCPUs (AMD EPYC).", "searches for saddles and their ends with a learned potential, and not DFT (243 atoms): 127 s on one shared H100.", "r²SCAN single point in our DFT code, 5 runs (243 atoms): 129 to 374 s each on 16 vCPUs (AMD EPYC, Intel Xeon).", "r²SCAN relaxation of a reaction's end in our DFT code, 11 runs (241 to 243 atoms): 327 to 2,973 s each on 16 vCPUs (AMD EPYC, Intel Xeon).", "search of the reaction's routes with the learned potential PET-MAD (243 atoms): 935 s on 16 vCPUs (AMD EPYC).", "r²SCAN elastic band in our DFT code (243 atoms): 2,083 s on 32 vCPUs (Intel Xeon).", "r²SCAN relaxation of a reaction's end in our DFT code, 3 runs (242 to 243 atoms): 18 to 29 s each on one H100.", "r²SCAN elastic band in our DFT code (243 atoms): 117 s on one H100.", "r²SCAN single point with a search for lower states in our DFT code, 4 runs (242 to 243 atoms): 16 to 20 s each on one H100.", "HSE06 relaxation in our DFT code (242 atoms): 231 s on 32 vCPUs (AMD EPYC).", "HSE06 single point with a search for lower states in our DFT code, 5 runs (242 to 243 atoms): 46 to 60 s each on one H100.", "HSE06 relaxation of a reaction's end in our DFT code, 4 runs (241 to 243 atoms): 28 to 47 s each on one H100.", "HSE06 elastic band in our DFT code (243 atoms): 266 s on one H100.", "HSE06 single point with a search for lower states in our DFT code (241 atoms): 978 s on 32 vCPUs (AMD EPYC).", "HISS single point with a search for lower states in our DFT code, 4 runs (242 to 243 atoms): 61 to 100 s each on one H100.", "HISS single point with a search for lower states in our DFT code (242 atoms): 83 s on one H200.", "HISS single point with a search for lower states in our DFT code (241 atoms): 1,635 s on 32 vCPUs (Intel Xeon).", "RPBE single point with a search for lower states in our DFT code, 4 runs (242 to 243 atoms): 13 to 19 s each on one H100.", "RPBE single point with a search for lower states in our DFT code, 2 runs (241 to 242 atoms): 232 to 385 s each on 16 vCPUs (Intel Xeon).", "r²SCAN+rVV10 single point with a search for lower states in our DFT code, 4 runs (242 to 243 atoms): 17 to 22 s each on one H100.", "r²SCAN+rVV10 single point with a search for lower states in our DFT code, 2 runs (241 to 242 atoms): 265 to 291 s each on 16 vCPUs (AMD EPYC, Intel Xeon).", "LC-ωPBE single point with a search for lower states in our DFT code, 4 runs (242 to 243 atoms): 103 to 130 s each on one H100.", "LC-ωPBE single point with a search for lower states in our DFT code, 2 runs (241 to 242 atoms): 6,513 to 7,113 s each on 32 vCPUs (AMD EPYC, Intel Xeon).", "r²SCAN displacements of hydrogen in our DFT code, 3 runs (243 atoms): 841 to 1,944 s each on 16 vCPUs (Intel Xeon)."]}